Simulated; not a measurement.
{"formula": "RbTl2WF6", "space_group": "C2/m", "property": "refractive index and optical absorption", "method": {"name": "r²SCAN+U by independent particles, moved to HSE06's gap, without excitons, local fields, phonons or spin–orbit coupling", "program": "dft", "known_error": "We have no test on magnets, and in our tests on 54 other crystals with direct gaps over 1.2 eV, it missed the refractive index measured below the gap by 3% on average."}, "notes": ["In a magnet one shift for all transitions is crude, and those within an ion's own shell, which colour many such crystals, are missing. With Tl, spin–orbit coupling could lower the edge by anything from almost nothing to about 1.2 eV, and no value from this spectrum is corrected for that. If p, d or f levels of Tl and W form a band edge, spin–orbit coupling mixes them, which can brighten a weak or forbidden transition, though not one that parity forbids, and can shrink the spread between polarisations.", "Spin–orbit coupling, which is left out, may change the gap and this spectrum.", "The onsets share the error of HSE06's gap. In our one test on a magnet of a 4d or 5d metal HSE06's gap was about 2 eV wider than the measured one, and in 44 magnetic insulators of 3d metals it missed by 0.7 eV on average.", "Coordinates of k are in the reciprocal axes of the conventional cell.", "The remaining notes are on the crystal's structure and ground state.", "The gap in r²SCAN+U may be too narrow, but a U on Mo or W can also open a gap in a crystal that is really a metal.", "The magnetic orders were compared without spin–orbit coupling, which is strong on W, and can change which is lowest.", "r²SCAN+U can choose the wrong magnetic order, or give one to a crystal that really has none."], "caution": "Some of these results are doubtful; see the notes after them.", "values": {"refractive_index_at_long_wavelengths": 1.75, "electronic_permittivity": 3.06, "refractive_index_at_589_nm": 1.8, "refractive_index_at_589_nm_by_polarisation": {"at 20° from c": 1.78, "along b": 1.8, "at 11° from a": 1.82}, "birefringence_at_long_wavelengths": 0.024, "birefringence_at_589_nm": 0.043, "abbe_number": null, "onset_of_direct_absorption_at_1_per_μm_eV": 2.88, "onset_above_band_gap_eV": 1.37, "onset_of_direct_absorption_at_10_per_μm_eV": 5.08, "direct_absorption_at_589_nm_per_μm": 0.081, "efficiency_of_an_ideal_solar_cell_0.5_μm_thick_by_direct_absorption_percent": 5.1}, "structure": {"cell": {"a": 10.871, "b": 6.162, "c": 6.82, "beta": 121.43}, "sites": [["Rb", "2a", 0, 0, 0], ["Tl", "4i", 0.2371, 0, 0.7165], ["W", "2d", 0, 0.5, 0.5], ["F", "4i", 0.2962, 0, 0.2058], ["F", "8j", 0.0766, 0.27, 0.3651]], "relaxed_in": "r²SCAN+U (U = 3 eV on W)", "starting_structure": "a calculated one from the Alexandria database"}, "ground_state": {"method": "r²SCAN+U", "program": "dft", "energy_above_hull_meV_per_atom": 40, "magnetic_order": "ferromagnetic", "kind_of_order_is_decided_in_this_method": false}, "notes_on_the_results": {"notes": ["Every transition is moved down by 0.25 eV, which makes the least direct gap 1.51 eV, as in HSE06. That is also its band gap, to within 0.02 eV.", "The transition across r²SCAN+U's least direct gap, at the zone-boundary point k = (1, 0, 0), is forbidden or nearly so: its Kane energy 2|p|²/m is under 0.01 eV. No transition at that point up to 3.0 eV higher has a mean Kane energy of 1 eV.", "Direct absorption that is under 1 per μm, but can still matter in a thick piece, begins at the least direct gap of 1.51 eV.", "Some polarisation reaches 1 per μm at 2.63 eV, and at 3.14 eV all of them do, a spread of 0.51 eV. The first polarisation lies at 5° from a and the last perpendicular to the ab plane, 83° apart.", "Up to 9 eV, the mean ε₂, smoothed by 0.1 eV, has a peak of 3.2 at 6.8 eV.", "Light of 589 nm lies above the direct gap, so the index there is the real part of a complex one, which we haven't tested and which can change fast with the wavelength. The mean index rises by 0.0396 from 656 to 486 nm, for an Abbe number of 20.2, which doesn't count, since the crystal absorbs at or near those wavelengths.", "Sunlight (AM1.5G) offers 28.8 mA/cm² above the band gap of 1.50 eV, of which a film 500 nm thick on a mirror, with no reflection at its front, absorbs 4.8. With only the radiative loss of a perfect absorber with that gap, a film's efficiency would be 5.1%.", "The remaining notes are on the crystal's structure and ground state.", "The lowest calculated mixture of competing phases rests on the fitted energy of W, with which that metal's compounds are usually off by 0.1 eV for each of its atoms, and seldom by over 0.3. Alloys and other metal-rich compounds of W are left out in r²SCAN+U, and one of them might lower the mixture.", "The magnetic order is undecided, since the lowest states are too close to rank with confidence.", "The gap depends on the order: in r²SCAN+U and on the same k-points, another state, with opposed spins and no net moment, has a gap that is 0.07 eV wider."]}, "run_times": {"this_property": ["HSE06 single point with band energies (10 atoms, 36 k-points, bands at 4 k-points, spin-polarised): 33 s on 16 vCPUs (Intel Xeon).", "PBEsol+U single point (10 atoms, 16 k-points, spin-polarised): 4 s on 4 vCPUs (AMD EPYC).", "HSE06 single point (10 atoms, 36 k-points, spin-polarised): 11 s on 16 vCPUs (AMD EPYC).", "r²SCAN+U single point with independent-particle optics (10 atoms, 200 k-points, 100-point k-mesh for the optics, 91 bands, k·p interpolation between the k-points, spin-polarised): 41 s on 16 vCPUs (Intel Xeon).", "r²SCAN+U single point with independent-particle optics (10 atoms, 200 k-points, 1 k-point for the optics, 22 empty bands, spin-polarised): 32 s on 16 vCPUs (Intel Xeon).", "Together these used 31 vCPU-minutes."]}}